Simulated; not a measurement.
{"series": "Ions by the loss of Br from CClₙBr2, in the gas", "what_changes": "the number of Cl ligands, n", "about": "These values are gathered from the members' own records, and the series may have further members that aren't given here. A pair of members is compared in the methods that have both. The methods disagree on it if two put it in opposite orders, each by more than any stated margin, and it's otherwise too close to tell if one is within that margin. Signs are counted likewise. A percentage is null where the mean size is within the margin. Agreement between methods doesn't show that they're right.", "quantities": [{"quantity": "the threshold at 0 K of dissociative attachment, with the electron on what is lost, in eV", "methods_and_checks": ["A threshold is the least energy that an electron has to bring for the parts at rest, with no barrier or resonance calculated, and a negative one means that the step gives out energy. Single points in PySCF, in a triple-zeta basis with diffuse functions (quadruple zeta for CCSD(T)), on ωB97X-D3(BJ) structures, with a shared spin–orbit shift and, unless the value is vertical, zero-point energy. A member may never have been made. Each ion has the lowest form that any start reached. Other isomers weren't searched for, and may lie lower. Thresholds of attachment aren't checked against measurements."], "members": [{"member": "e⁻ + CBr2 → CBr + Br⁻", "ωB97M-V": -0.6, "PBE0-D3(BJ)": -0.51, "r²SCAN-D4": -0.55, "B2GP-PLYP-D3(BJ)": -0.61, "CCSD(T)": -0.62}, {"member": "e⁻ + CClBr2 → CClBr + Br⁻", "ωB97M-V": -1.06, "PBE0-D3(BJ)": -0.77, "r²SCAN-D4": -0.87, "B2GP-PLYP-D3(BJ)": -0.92, "CCSD(T)": -1.1}, {"member": "e⁻ + CCl2Br2 → CCl2Br + Br⁻", "ωB97M-V": -1.03, "PBE0-D3(BJ)": -1.12, "r²SCAN-D4": -1.24, "B2GP-PLYP-D3(BJ)": -1.03, "CCSD(T)": -1.0}], "agreement": {"margin": 0.05, "all methods": {"on_each_member's_sign": {"agree": 3, "disagree": 0}, "on_each_pair's_order": {"agree": 2, "disagree": 1}}, "PBE0-D3(BJ) against ωB97M-V": {"on_each_member's_sign": {"agree": 3, "disagree": 0}, "on_each_pair's_order": {"agree": 2, "disagree": 0, "too_close_to_tell": 1}, "mean_difference": 0.0967, "mean_absolute_difference_as_percent_of_the_mean_size": 17.5, "mean_absolute_difference_in_changes_between_members_as_percent_of_their_mean_size": 82.6}, "r²SCAN-D4 against ωB97M-V": {"on_each_member's_sign": {"agree": 3, "disagree": 0}, "on_each_pair's_order": {"agree": 2, "disagree": 0, "too_close_to_tell": 1}, "mean_difference": 0.01, "mean_absolute_difference_as_percent_of_the_mean_size": 16.7, "mean_absolute_difference_in_changes_between_members_as_percent_of_their_mean_size": 87.0}, "B2GP-PLYP-D3(BJ) against ωB97M-V": {"on_each_member's_sign": {"agree": 3, "disagree": 0}, "on_each_pair's_order": {"agree": 2, "disagree": 0, "too_close_to_tell": 1}, "mean_difference": 0.0433, "mean_absolute_difference_as_percent_of_the_mean_size": 5.6, "mean_absolute_difference_in_changes_between_members_as_percent_of_their_mean_size": 32.6}, "CCSD(T) against ωB97M-V": {"on_each_member's_sign": {"agree": 3, "disagree": 0}, "on_each_pair's_order": {"agree": 2, "disagree": 0, "too_close_to_tell": 1}, "mean_difference": -0.01, "mean_absolute_difference_as_percent_of_the_mean_size": 3.3, "mean_absolute_difference_in_changes_between_members_as_percent_of_their_mean_size": 15.2}}}, {"quantity": "the threshold at 0 K of dissociative ionisation, in eV", "methods_and_checks": ["A threshold is the least energy that an electron has to bring for the parts at rest, with no barrier or resonance calculated, and a negative one means that the step gives out energy. Single points in PySCF, in a triple-zeta basis with diffuse functions (quadruple zeta for CCSD(T)), on ωB97X-D3(BJ) structures, with a shared spin–orbit shift and, unless the value is vertical, zero-point energy. A member may never have been made. Each ion has the lowest form that any start reached. Other isomers weren't searched for, and may lie lower. The check that follows covers only the members that are marked as within it. On 16 measured thresholds of dissociative ionisation (of halomethanes, three hydrides and three carbonyls), ωB97M-V is off by a mean of 0.25 eV (2.1%), which passes the limit of 3% that was set beforehand, as do its trends."], "members": [{"member": "e⁻ + CBr2 → CBr⁺ + Br + 2 e⁻", "note": "It's within the check.", "ωB97M-V": 11.32, "PBE0-D3(BJ)": 11.67, "r²SCAN-D4": 11.71, "B2GP-PLYP-D3(BJ)": 11.34, "CCSD(T)": 11.27}, {"member": "e⁻ + CClBr2 → CClBr⁺ + Br + 2 e⁻", "ωB97M-V": 11.15, "PBE0-D3(BJ)": 11.28, "r²SCAN-D4": 11.19, "B2GP-PLYP-D3(BJ)": 11.14, "CCSD(T)": 11.19}, {"member": "e⁻ + CCl2Br2 → CCl2Br⁺ + Br + 2 e⁻", "note": "It's within the check.", "ωB97M-V": 10.11, "PBE0-D3(BJ)": 10.13, "r²SCAN-D4": 10.04, "B2GP-PLYP-D3(BJ)": 10.12, "CCSD(T)": 10.24}], "agreement": {"margin": 0.05, "all methods": {"on_each_member's_sign": {"agree": 3, "disagree": 0}, "on_each_pair's_order": {"agree": 3, "disagree": 0}}, "PBE0-D3(BJ) against ωB97M-V": {"on_each_member's_sign": {"agree": 3, "disagree": 0}, "on_each_pair's_order": {"agree": 3, "disagree": 0}, "mean_difference": 0.167, "mean_absolute_difference_as_percent_of_the_mean_size": 1.5, "mean_absolute_difference_in_changes_between_members_as_percent_of_their_mean_size": 27.3}, "r²SCAN-D4 against ωB97M-V": {"on_each_member's_sign": {"agree": 3, "disagree": 0}, "on_each_pair's_order": {"agree": 3, "disagree": 0}, "mean_difference": 0.12, "mean_absolute_difference_as_percent_of_the_mean_size": 1.5, "mean_absolute_difference_in_changes_between_members_as_percent_of_their_mean_size": 38.0}, "B2GP-PLYP-D3(BJ) against ωB97M-V": {"on_each_member's_sign": {"agree": 3, "disagree": 0}, "on_each_pair's_order": {"agree": 3, "disagree": 0}, "mean_difference": 0.00667, "mean_absolute_difference_as_percent_of_the_mean_size": 0.1, "mean_absolute_difference_in_changes_between_members_as_percent_of_their_mean_size": 2.5}, "CCSD(T) against ωB97M-V": {"on_each_member's_sign": {"agree": 3, "disagree": 0}, "on_each_pair's_order": {"agree": 3, "disagree": 0}, "mean_difference": 0.04, "mean_absolute_difference_as_percent_of_the_mean_size": 0.7, "mean_absolute_difference_in_changes_between_members_as_percent_of_their_mean_size": 14.9}}}, {"quantity": "the threshold at 0 K of dissociative attachment, with the electron on what remains, in eV", "methods_and_checks": ["A threshold is the least energy that an electron has to bring for the parts at rest, with no barrier or resonance calculated, and a negative one means that the step gives out energy. Single points in PySCF, in a triple-zeta basis with diffuse functions (quadruple zeta for CCSD(T)), on ωB97X-D3(BJ) structures, with a shared spin–orbit shift and, unless the value is vertical, zero-point energy. A member may never have been made. Each ion has the lowest form that any start reached. Other isomers weren't searched for, and may lie lower. Thresholds of attachment aren't checked against measurements."], "members": [{"member": "e⁻ + CBr2 → CBr⁻ + Br", "ωB97M-V": 1.18, "PBE0-D3(BJ)": 1.2, "r²SCAN-D4": 1.15, "B2GP-PLYP-D3(BJ)": 1.16, "CCSD(T)": 1.19}, {"member": "e⁻ + CClBr2 → CClBr⁻ + Br", "ωB97M-V": 0.46, "PBE0-D3(BJ)": 0.63, "r²SCAN-D4": 0.52, "B2GP-PLYP-D3(BJ)": 0.51, "CCSD(T)": 0.42}, {"member": "e⁻ + CCl2Br2 → CCl2Br⁻ + Br", "ωB97M-V": 0.1, "PBE0-D3(BJ)": 0.2, "r²SCAN-D4": 0.05, "B2GP-PLYP-D3(BJ)": 0.16, "CCSD(T)": 0.07}], "agreement": {"margin": 0.05, "all methods": {"on_each_member's_sign": {"agree": 2, "disagree": 0, "too_close_to_tell": 1}, "on_each_pair's_order": {"agree": 3, "disagree": 0}}, "PBE0-D3(BJ) against ωB97M-V": {"on_each_member's_sign": {"agree": 3, "disagree": 0}, "on_each_pair's_order": {"agree": 3, "disagree": 0}, "mean_difference": 0.0967, "mean_absolute_difference_as_percent_of_the_mean_size": 16.7, "mean_absolute_difference_in_changes_between_members_as_percent_of_their_mean_size": 13.9}, "r²SCAN-D4 against ωB97M-V": {"on_each_member's_sign": {"agree": 2, "disagree": 0, "too_close_to_tell": 1}, "on_each_pair's_order": {"agree": 3, "disagree": 0}, "mean_difference": -0.00667, "mean_absolute_difference_as_percent_of_the_mean_size": 8.0, "mean_absolute_difference_in_changes_between_members_as_percent_of_their_mean_size": 10.2}, "B2GP-PLYP-D3(BJ) against ωB97M-V": {"on_each_member's_sign": {"agree": 3, "disagree": 0}, "on_each_pair's_order": {"agree": 3, "disagree": 0}, "mean_difference": 0.03, "mean_absolute_difference_as_percent_of_the_mean_size": 7.5, "mean_absolute_difference_in_changes_between_members_as_percent_of_their_mean_size": 7.4}, "CCSD(T) against ωB97M-V": {"on_each_member's_sign": {"agree": 3, "disagree": 0}, "on_each_pair's_order": {"agree": 3, "disagree": 0}, "mean_difference": -0.02, "mean_absolute_difference_as_percent_of_the_mean_size": 4.6, "mean_absolute_difference_in_changes_between_members_as_percent_of_their_mean_size": 4.6}}}]}